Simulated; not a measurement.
{"formula": "Fe4Ru8GaSi3", "space_group": "R-3m", "property": "magnetic moments under pressure", "method": {"name": "r²SCAN, from cells of slightly less and more volume with the shape and atoms relaxed, at 0 K", "program": "dft", "known_error": "In our tests of r²SCAN on three strongly magnetic metals, the net moment's fall with pressure was within 12% of the measured one in two of them, but three times too small in YFe₂, and in 29 crystals whose d ln m/d ln V was 1 or more, another meta-GGA found no magnetic order in half, and typically differed by a factor of two in the rest."}, "notes": ["The remaining notes are on the crystal's structure and ground state.", "r²SCAN can give a metal moments that are too large, or that the real one lacks, and can choose the wrong order."], "values": {"log_moment_slope_with_log_volume": 0.4, "hydrostatic_bulk_modulus_GPa": 259}, "structure": {"cell": {"a": 4.166, "c": 40.827}, "sites": [["Fe", "6c", 0, 0, 0.1253], ["Fe", "6c", 0, 0, 0.3747], ["Ru", "6c", 0, 0, 0.0643], ["Ru", "6c", 0, 0, 0.1875], ["Ru", "6c", 0, 0, 0.3108], ["Ru", "6c", 0, 0, 0.438], ["Ga", "3a", 0, 0, 0], ["Si", "3b", 0, 0, 0.5], ["Si", "6c", 0, 0, 0.2496]], "relaxed_in": "r²SCAN", "starting_structure": "a calculated one, made by putting other elements into a structure from the Materials Project or the Crystallography Open Database and relaxing it with the learned potential PET-OMat"}, "ground_state": {"method": "r²SCAN", "program": "dft", "energy_above_hull_meV_per_atom": 0, "magnetic_order": "ferromagnetic"}, "notes_on_the_results": {"notes": ["With 2% less and more volume (steps of 0.02 in ln V), and the shape and atoms relaxed, in the same magnetic order, the pressure changes by +5.43 and −4.94 GPa, which is a bulk modulus of 259 GPa. Each 1% of volume changes a by 0.33% and c by 0.34%.", "The integral of the spin density's size, which is 1.04 μB per atom, changes by −0.75% when squeezed and by +0.84% when stretched, so d ln m/d ln V is 0.40. The net moment changes by −0.064 and +0.079 μB per formula unit."]}, "run_times": {"this_property": ["r²SCAN relaxation in a fixed cell, 5 runs (16 atoms, 432 k-points, spin-polarised): from 28 s (1 step) to 49 s (4 steps) on 16 vCPUs (Intel Xeon), summing to 3.5 min."]}}